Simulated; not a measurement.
{"material": "VIr on c-BN(110)", "family": "contacts to nitride semiconductors", "design": {"semiconductor": "c-BN", "face": "(110)", "contact": "VIr"}, "name": "VIr on c-BN(110)", "semiconductor": "c-BN", "semiconductor_face": "(110)", "contact": "VIr", "contact_structure": "relaxed from COD 2310206", "contact_space_group": "Cmmm", "spin": "none, so any magnetic order is left out", "terminating_element": null, "segregated_element": null, "method": "Periodic cells of alternating semiconductor and contact, each with two interfaces and its own orientation of the contact, which takes the strain. The learned potential PET-MAD chose each cell's endings and arrangement. Our DFT code then relaxed all but the semiconductor's middle in r²SCAN (PAW, 480 eV). A barrier joins r²SCAN's Fermi level to the bulk's HSE06 band edges through the electrostatic potential in that middle, with spin–orbit coupling in the valence edge. It and the interface energy are means of the cell's two interfaces. The interface energy is against the bulk semiconductor and the strained contact, whose strain energy is the learned potential's, at the chemical potentials given, which are in the middle of any range that is left free, and against the pure element for any added atoms. That with no reservoir has each cell at the potentials that favour it least, of those that the two crystals allow. A relaxation has settled once its forces are under 0.12 eV/Å and the next step promises under 0.03 eV, or once they are under 0.35 eV/Å and two steps have gained under 0.03 eV.", "check_against_measurements": {"summary": "This method failed its comparison with measurements on such contacts. Against published electron barriers of 13 contacts on GaN and AlN, it was 1.16 eV off (root mean square), though studies of n-type and p-type layers differ by more than that among themselves. Within one study, the difference between two contacts was 1.00 eV off, which is worse than the 0.42 eV of predicting none. AlGaN₂, BN, most compounds and interface energies are unchecked. That comparison came before the search was made to favour stoichiometric faces, and a rerun of most of its cases was still worse than predicting none. The calculated gaps of GaN and AlN are 3.15 and 5.61 eV, against a measured 3.43 (Liu et al., MRS Proceedings) and 6.02 (Physical Review B 82, 075208, 2010). So these values are this method's, and aren't known to be a real contact's.", "properties": {}}, "notes": ["every interface is clean and at 0 K; the search lets the outer 3 to 4 Å of each crystal mix, which for a reactive metal can take up most or all of the contact, as that may be only 11 Å thick", "the search is short and can miss the lowest arrangement, and the barriers have no image lowering or band bending", "the k-mesh is shifted to leave out the zone's centre, so states at a band's very edge aren't sampled; a negative barrier means that the Fermi level lies in the band, and its size is rough", "VASP supplied the band edges' small steps from the k-mesh to the true extrema, and the spin–orbit shift", "in choosing the cells, any more or less N than a stoichiometric face has was priced at whichever end of the semiconductor's range of chemical potentials favours it least"], "electron_barrier_eV": 3.04, "hole_barrier_eV": 2.74, "hse06_band_gap_eV": 5.78, "interface_energy_J_per_m2": 4.07, "interface_energy_with_no_reservoir_J_per_m2": 4.49, "values_are": "means over the cells", "cells_without_a_result": 0, "barrier_standard_error_eV": 0.14, "barrier_standard_error_is": "from the 0.27 eV by which such a contact's cells usually scatter", "chemical_potentials_against_the_elements_eV": {"B": -1.32, "N": -1.32, "V": -0.61, "Ir": -0.61}, "cells": [{"contact_face": "(010)", "contact_strains_percent": [1.3, -5.9], "area_angstrom2": 46.2, "formula": "B80Ir24N80V30", "electron_barrier_eV": 3.12, "hole_barrier_eV": 2.66, "interface_energy_J_per_m2": 3.78, "k_mesh": [4, 4, 1], "largest_force_eV_per_angstrom": 0.34, "relaxation_settled": true, "thickest_mixed_layer_angstrom": 0.0, "contact_atoms": 54, "contact_atoms_over_3.6_angstrom_from_the_semiconductors": 36, "structure_from_the_learned_potential": {"lattice_angstrom": [[-5.11, 3.613, 0.0], [-2.555, -7.227, 0.0], [1.271, -1.806, 36.861]], "species": ["Ir", "Ir", "Ir", "Ir", "Ir", "Ir", "V", "V", "V", "V", "V", "V", "N", "N", "N", "N", "B", "B", "B", "N", "B", "B", "B", "N", "N", "B", "B", "N", "N", "B", "B", "N", "N", "N", "N", "B", "N", "B", "N", "B", "B", "B", "B", "B", "N", "B", "B", "B", "N", "N", "N", "N", "N", "B", "N", "B", "N", "B", "B", "N", "N", "B", "N", "N", "N", "N", "N", "B", "B", "B", "B", "B", "N", "N", "N", "N", "N", "B", "B", "B", "B", "B", "N", "N", "N", "N", "N", "B", "B", "B", "B", "B", "N", "N", "N", "N", "N", "B", "B", "B", "B", "B", "N", "N", "N", "N", "N", "B", "B", "B", "B", "B", "N", "N", "N", "N", "N", "B", "B", "B", "B", "B", "N", "B", "N", "N", "N", "B", "B", "N", "B", "B", "N", "B", "N", "B", "B", "B", "N", "N", "N", "B", "B", "N", "B", "B", "B", "N", "B", "N", "N", "N", "N", "B", "B", "N", "N", "B", "B", "N", "B", "N", "B", "B", "N", "B", "B", "B", "N", "N", "N", "N", "V", "V", "V", "V", "V", "V", "Ir", "Ir", "Ir", "Ir", "Ir", "Ir", "V", "V", "V", "V", "V", "V", "Ir", "Ir", "Ir", "Ir", "Ir", "Ir", "V", "V", "V", "V", "V", "V", "Ir", "Ir", "Ir", "Ir", "Ir", "Ir", "V", "V", "V", "V", "V", "V"], "cartesian_positions_angstrom": [[-3.167, 0.987, -13.35], [-3.175, -5.006, -12.922], [-5.74, -0.143, -13.392], [-1.901, -1.378, -13.332], [-6.979, -3.774, -12.91], [-4.466, -2.589, -12.907], [-6.288, -1.556, -11.401], [-5.129, -4.772, -11.394], [-5.15, 1.532, -11.413], [-3.762, -0.617, -11.337], [-2.487, -2.987, -11.281], [-1.317, 0.108, -11.249], [-2.513, -4.537, -9.603], [-5.17, 2.674, -9.591], [-5.08, -0.978, -9.59], [-2.555, -0.892, -9.558], [-3.836, -5.371, -9.554], [-3.852, 1.884, -9.532], [-1.301, -1.798, -9.532], [-5.12, -4.521, -9.494], [-3.803, -1.771, -9.465], [-6.369, -1.735, -9.346], [-0.022, -0.004, -8.322], [-3.839, 0.901, -8.32], [-3.831, -6.33, -8.308], [-5.105, 0.012, -8.311], [-2.558, 0.029, -8.298], [-3.81, -2.743, -8.295], [-1.281, -2.738, -8.295], [-2.533, -3.625, -8.292], [-5.102, -3.613, -8.273], [-6.394, -2.75, -8.262], [-5.116, 2.706, -7.039], [-2.557, -0.9, -7.03], [-5.109, -0.914, -7.033], [-3.837, 1.806, -7.016], [-2.548, -4.528, -7.018], [-3.826, -5.426, -7.014], [-5.106, -4.528, -7.007], [-1.278, -1.813, -7.012], [-3.827, -1.807, -6.997], [-6.386, -1.819, -6.98], [-2.551, -7.231, -5.742], [-2.56, -0.0, -5.737], [-3.841, 0.903, -5.754], [-2.554, -3.611, -5.733], [-5.107, -3.616, -5.732], [-5.113, -0.004, -5.736], [-1.28, -2.712, -5.746], [-3.831, -2.714, -5.746], [-3.831, -6.334, -5.754], [-6.385, -2.714, -5.732], [-2.555, -4.515, -4.47], [-1.275, -1.804, -4.462], [-2.552, -0.897, -4.467], [-3.829, 1.806, -4.461], [-5.106, 2.712, -4.471], [-3.832, -5.423, -4.465], [-3.824, -1.806, -4.462], [-5.108, -4.514, -4.469], [-5.108, -0.907, -4.468], [-6.387, -1.807, -4.451], [-3.832, -2.71, -3.194], [-3.832, 0.903, -3.194], [-1.278, -2.71, -3.194], [-3.832, -6.323, -3.194], [-6.387, -2.71, -3.194], [-2.555, 0.0, -3.194], [-5.11, -3.613, -3.194], [0.0, 0.0, -3.194], [-2.555, -3.613, -3.194], [-5.11, 0.0, -3.194], [-2.555, -0.903, -1.916], [-5.11, -4.517, -1.916], [-5.11, 2.71, -1.916], [-2.555, -4.517, -1.916], [-5.11, -0.903, -1.916], [-3.832, -5.42, -1.916], [-3.832, -1.807, -1.916], [-6.387, -1.807, -1.916], [-1.278, -1.807, -1.916], [-3.832, 1.807, -1.916], [-3.832, -6.323, -0.639], [-3.832, -2.71, -0.639], [-6.387, -2.71, -0.639], [-1.278, -2.71, -0.639], [-3.832, 0.903, -0.639], [-2.555, -3.613, -0.639], [-2.555, 0.0, -0.639], [-5.11, 0.0, -0.639], [-2.555, -7.227, -0.639], [-5.11, -3.613, -0.639], [-2.555, -4.517, 0.639], [-2.555, -0.903, 0.639], [-5.11, -0.903, 0.639], [-5.11, 2.71, 0.639], [-5.11, -4.517, 0.639], [-1.278, -1.807, 0.639], [-3.832, -5.42, 0.639], [-3.832, 1.807, 0.639], [-6.387, -1.807, 0.639], [-3.832, -1.807, 0.639], [-1.278, -2.71, 1.916], [-3.832, -6.323, 1.916], [-3.832, 0.903, 1.916], [-6.387, -2.71, 1.916], [-3.832, -2.71, 1.916], [-2.555, -7.227, 1.916], [-2.555, -3.613, 1.916], [-5.11, -3.613, 1.916], [-5.11, 0.0, 1.916], [-2.555, 0.0, 1.916], [-5.11, 2.71, 3.194], [-2.555, -4.517, 3.194], [-5.11, -4.517, 3.194], [-5.11, -0.903, 3.194], [-2.555, -0.903, 3.194], [-6.387, -1.807, 3.194], [-1.278, -1.807, 3.194], [-3.832, -1.807, 3.194], [-3.832, 1.807, 3.194], [-3.832, -5.42, 3.194], [-6.384, -2.708, 4.468], [-5.11, -3.619, 4.456], [-3.833, 0.908, 4.468], [-1.275, -2.708, 4.468], [-3.836, -6.319, 4.474], [-2.554, -7.225, 4.463], [-2.55, -3.615, 4.459], [-3.833, -2.712, 4.471], [-2.558, 0.0, 4.465], [-5.105, -0.001, 4.461], [-5.108, -4.522, 5.736], [-6.379, -1.808, 5.736], [-5.117, 2.706, 5.752], [-3.828, -5.415, 5.734], [-3.835, 1.807, 5.736], [-1.283, -1.807, 5.738], [-5.105, -0.908, 5.742], [-2.547, -4.522, 5.744], [-2.562, -0.909, 5.75], [-3.832, -1.812, 5.74], [-5.111, -3.622, 6.982], [-3.831, -6.325, 7.006], [-2.55, -3.62, 7.004], [-5.11, -0.014, 7.011], [-2.55, -7.22, 7.01], [-6.38, -2.716, 7.025], [-2.556, -0.001, 7.01], [-3.83, -2.722, 7.028], [-1.278, -2.714, 7.022], [-3.84, 0.893, 7.027], [-5.112, -4.544, 8.271], [-3.826, -5.421, 8.283], [-6.355, -1.821, 8.303], [-5.104, -0.932, 8.296], [-2.525, -4.558, 8.298], [-1.282, -1.78, 8.292], [-3.828, -1.804, 8.31], [-5.111, 2.711, 8.302], [-3.85, 1.807, 8.312], [-2.567, -0.91, 8.311], [-5.093, -3.538, 9.359], [-2.529, -3.577, 9.464], [-3.85, -6.338, 9.499], [-2.584, 0.07, 9.532], [-5.138, 0.008, 9.53], [-2.565, -7.179, 9.561], [-1.28, -2.696, 9.554], [-3.898, 0.873, 9.592], [-3.804, -2.781, 9.591], [-6.354, -2.733, 9.609], [-5.149, 1.918, 11.249], [-6.328, -1.174, 11.285], [-2.491, -2.414, 11.334], [-3.88, -0.272, 11.415], [-5.016, -3.343, 11.404], [-1.307, 0.656, 11.402], [-3.199, -4.388, 12.91], [-3.157, 1.652, 12.911], [-5.743, 0.434, 13.33], [-7.017, -3.192, 12.92], [-4.469, -1.943, 13.402], [-1.9, -0.814, 13.354], [-4.943, 2.454, 14.918], [-2.645, -2.858, 14.896], [-5.172, -3.955, 14.921], [-3.755, -6.044, 14.907], [-3.715, 0.093, 14.88], [-6.547, -1.609, 14.909], [-7.019, -3.191, 16.904], [-1.911, -0.8, 16.467], [-4.462, -1.967, 16.462], [-3.184, 1.642, 16.871], [-5.736, 0.423, 16.448], [-3.182, -4.411, 16.866], [-3.888, -0.347, 18.433], [-6.218, -1.134, 18.434], [-1.387, 0.754, 18.432], [-5.262, 1.976, 18.433], [-2.482, -2.429, 18.433], [-4.982, -3.522, 18.432], [-3.185, 1.64, 19.997], [-5.736, 0.421, 20.418], [-3.183, -4.412, 20.001], [-1.908, -0.801, 20.399], [-4.46, -1.968, 20.4], [-7.018, -3.192, 19.961], [-2.647, -2.858, 21.97], [-5.17, -3.953, 21.946], [-4.941, 2.451, 21.948], [-3.714, 0.086, 21.984], [-6.542, -1.614, 21.954], [-3.752, -6.048, 21.959]]}, "structure_relaxed_in_r2scan": {"lattice_angstrom": [[-5.11, 3.613, 0.0], [-2.555, -7.227, 0.0], [1.287, -1.85, 36.785]], "species": ["Ir", "Ir", "Ir", "Ir", "Ir", "Ir", "V", "V", "V", "V", "V", "V", "N", "N", "N", "N", "B", "B", "B", "N", "B", "B", "B", "N", "N", "B", "B", "N", "N", "B", "B", "N", "N", "N", "N", "B", "N", "B", "N", "B", "B", "B", "B", "B", "N", "B", "B", "B", "N", "N", "N", "N", "N", "B", "N", "B", "N", "B", "B", "N", "N", "B", "N", "N", "N", "N", "N", "B", "B", "B", "B", "B", "N", "N", "N", "N", "N", "B", "B", "B", "B", "B", "N", "N", "N", "N", "N", "B", "B", "B", "B", "B", "N", "N", "N", "N", "N", "B", "B", "B", "B", "B", "N", "N", "N", "N", "N", "B", "B", "B", "B", "B", "N", "N", "N", "N", "N", "B", "B", "B", "B", "B", "N", "B", "N", "N", "N", "B", "B", "N", "B", "B", "N", "B", "N", "B", "B", "B", "N", "N", "N", "B", "B", "N", "B", "B", "B", "N", "B", "N", "N", "N", "N", "B", "B", "N", "N", "B", "B", "N", "B", "N", "B", "B", "N", "B", "B", "B", "N", "N", "N", "N", "V", "V", "V", "V", "V", "V", "Ir", "Ir", "Ir", "Ir", "Ir", "Ir", "V", "V", "V", "V", "V", "V", "Ir", "Ir", "Ir", "Ir", "Ir", "Ir", "V", "V", "V", "V", "V", "V", "Ir", "Ir", "Ir", "Ir", "Ir", "Ir", "V", "V", "V", "V", "V", "V"], "cartesian_positions_angstrom": [[-3.214, 1.074, -13.31], [-3.238, -4.93, -12.955], [-5.786, -0.063, -13.328], [-1.959, -1.298, -13.354], [-7.021, -3.682, -12.956], [-4.503, -2.523, -12.921], [-6.37, -1.59, -11.423], [-5.144, -4.672, -11.393], [-5.13, 1.676, -11.43], [-3.838, -0.554, -11.309], [-2.491, -2.945, -11.326], [-1.39, 0.181, -11.287], [-2.53, -4.505, -9.61], [-5.161, 2.686, -9.601], [-5.076, -0.97, -9.58], [-2.555, -0.885, -9.564], [-3.839, -5.363, -9.571], [-3.836, 1.876, -9.537], [-1.3, -1.784, -9.551], [-5.122, -4.502, -9.489], [-3.804, -1.78, -9.482], [-6.377, -1.723, -9.38], [-0.024, 0.004, -8.331], [-3.836, 0.897, -8.319], [-3.835, -6.319, -8.306], [-5.106, 0.012, -8.323], [-2.555, 0.022, -8.308], [-3.811, -2.732, -8.297], [-1.277, -2.727, -8.309], [-2.534, -3.617, -8.312], [-5.107, -3.594, -8.293], [-6.399, -2.721, -8.279], [-5.108, 2.709, -7.036], [-2.553, -0.904, -7.02], [-5.106, -0.906, -7.025], [-3.832, 1.809, -7.023], [-2.555, -4.52, -7.017], [-3.839, -5.412, -7.022], [-5.114, -4.506, -7.01], [-1.271, -1.806, -7.032], [-3.827, -1.804, -7.018], [-6.391, -1.803, -6.997], [-2.555, -7.228, -5.751], [-2.552, 0.005, -5.749], [-3.837, 0.901, -5.746], [-2.553, -3.61, -5.746], [-5.11, -3.611, -5.738], [-5.116, 0.002, -5.747], [-1.28, -2.701, -5.747], [-3.83, -2.708, -5.745], [-3.828, -6.321, -5.747], [-6.388, -2.709, -5.739], [-2.55, -4.515, -4.469], [-1.278, -1.802, -4.467], [-2.556, -0.901, -4.472], [-3.829, 1.808, -4.47], [-5.108, 2.709, -4.473], [-3.828, -5.418, -4.468], [-3.829, -1.807, -4.468], [-5.106, -4.516, -4.468], [-5.107, -0.906, -4.469], [-6.386, -1.807, -4.466], [-3.832, -2.71, -3.194], [-3.832, 0.903, -3.194], [-1.278, -2.71, -3.194], [-3.832, -6.323, -3.194], [-6.387, -2.71, -3.194], [-2.555, 0.0, -3.194], [-5.11, -3.613, -3.194], [0.0, 0.0, -3.194], [-2.555, -3.613, -3.194], [-5.11, 0.0, -3.194], [-2.555, -0.903, -1.916], [-5.11, -4.517, -1.916], [-5.11, 2.71, -1.916], [-2.555, -4.517, -1.916], [-5.11, -0.903, -1.916], [-3.832, -5.42, -1.916], [-3.832, -1.807, -1.916], [-6.387, -1.807, -1.916], [-1.278, -1.807, -1.916], [-3.832, 1.807, -1.916], [-3.832, -6.323, -0.639], [-3.832, -2.71, -0.639], [-6.387, -2.71, -0.639], [-1.278, -2.71, -0.639], [-3.832, 0.903, -0.639], [-2.555, -3.613, -0.639], [-2.555, 0.0, -0.639], [-5.11, 0.0, -0.639], [-2.555, -7.227, -0.639], [-5.11, -3.613, -0.639], [-2.555, -4.517, 0.639], [-2.555, -0.903, 0.639], [-5.11, -0.903, 0.639], [-5.11, 2.71, 0.639], [-5.11, -4.517, 0.639], [-1.278, -1.807, 0.639], [-3.832, -5.42, 0.639], [-3.832, 1.807, 0.639], [-6.387, -1.807, 0.639], [-3.832, -1.807, 0.639], [-1.278, -2.71, 1.916], [-3.832, -6.323, 1.916], [-3.832, 0.903, 1.916], [-6.387, -2.71, 1.916], [-3.832, -2.71, 1.916], [-2.555, -7.227, 1.916], [-2.555, -3.613, 1.916], [-5.11, -3.613, 1.916], [-5.11, 0.0, 1.916], [-2.555, 0.0, 1.916], [-5.11, 2.71, 3.194], [-2.555, -4.517, 3.194], [-5.11, -4.517, 3.194], [-5.11, -0.903, 3.194], [-2.555, -0.903, 3.194], [-6.387, -1.807, 3.194], [-1.278, -1.807, 3.194], [-3.832, -1.807, 3.194], [-3.832, 1.807, 3.194], [-3.832, -5.42, 3.194], [-6.387, -2.712, 4.466], [-5.109, -3.613, 4.467], [-3.832, 0.902, 4.471], [-1.276, -2.708, 4.467], [-3.834, -6.323, 4.466], [-2.556, -7.228, 4.471], [-2.552, -3.612, 4.469], [-3.83, -2.71, 4.469], [-2.554, -0.002, 4.473], [-5.11, -0.001, 4.472], [-5.111, -4.52, 5.736], [-6.389, -1.811, 5.746], [-5.109, 2.709, 5.748], [-3.831, -5.42, 5.74], [-3.836, 1.805, 5.75], [-1.272, -1.812, 5.75], [-5.113, -0.91, 5.744], [-2.552, -4.518, 5.741], [-2.552, -0.911, 5.747], [-3.832, -1.808, 5.752], [-5.111, -3.616, 6.995], [-3.834, -6.318, 7.009], [-2.548, -3.614, 7.015], [-5.108, -0.002, 7.022], [-2.558, -7.224, 7.025], [-6.384, -2.72, 7.018], [-2.554, 0.001, 7.021], [-3.828, -2.717, 7.029], [-1.278, -2.712, 7.025], [-3.831, 0.898, 7.032], [-5.118, -4.537, 8.274], [-3.826, -5.411, 8.296], [-6.366, -1.812, 8.31], [-5.11, -0.921, 8.3], [-2.534, -4.543, 8.292], [-1.28, -1.782, 8.312], [-3.83, -1.799, 8.328], [-5.112, 2.713, 8.307], [-3.858, 1.806, 8.328], [-2.563, -0.908, 8.314], [-5.1, -3.539, 9.374], [-2.523, -3.599, 9.487], [-3.847, -6.322, 9.491], [-2.563, 0.064, 9.535], [-5.143, 0.016, 9.55], [-2.558, -7.176, 9.571], [-1.278, -2.691, 9.554], [-3.889, 0.87, 9.6], [-3.801, -2.785, 9.583], [-6.359, -2.707, 9.609], [-5.214, 1.956, 11.279], [-6.334, -1.18, 11.332], [-2.552, -2.403, 11.31], [-3.859, -0.17, 11.421], [-5.079, -3.437, 11.422], [-1.306, 0.711, 11.394], [-3.221, -4.373, 12.923], [-3.185, 1.694, 12.952], [-5.785, 0.468, 13.345], [-7.061, -3.167, 12.952], [-4.501, -1.913, 13.328], [-1.929, -0.774, 13.307], [-4.972, 2.51, 14.908], [-2.708, -2.814, 14.87], [-5.202, -3.905, 14.894], [-3.808, -6.016, 14.893], [-3.726, 0.092, 14.859], [-6.589, -1.6, 14.891], [-7.053, -3.155, 16.893], [-1.947, -0.77, 16.467], [-4.497, -1.928, 16.458], [-3.223, 1.685, 16.827], [-5.774, 0.458, 16.395], [-3.217, -4.377, 16.819], [-3.922, -0.296, 18.392], [-6.236, -1.07, 18.391], [-1.429, 0.803, 18.392], [-5.316, 1.987, 18.391], [-2.519, -2.407, 18.391], [-5.008, -3.501, 18.391], [-3.223, 1.685, 19.955], [-5.774, 0.457, 20.387], [-3.218, -4.378, 19.963], [-1.945, -0.77, 20.316], [-4.496, -1.929, 20.324], [-7.052, -3.155, 19.889], [-2.708, -2.816, 21.914], [-5.199, -3.906, 21.889], [-4.97, 2.509, 21.875], [-3.725, 0.09, 21.923], [-6.587, -1.601, 21.893], [-3.806, -6.016, 21.89]]}}, {"contact_face": "(111)", "contact_strains_percent": [0.7, -0.2], "area_angstrom2": 46.2, "formula": "B80Ir22N80V22", "electron_barrier_eV": 3.16, "hole_barrier_eV": 2.63, "interface_energy_J_per_m2": 4.34, "rough_electron_barriers_at_the_semiconductors_upper_and_lower_faces_from_the_field_in_its_middle_eV": [3.08, 3.23], "k_mesh": [6, 4, 1], "largest_force_eV_per_angstrom": 0.345, "relaxation_settled": true, "thickest_mixed_layer_angstrom": 0.0, "contact_atoms": 44, "contact_atoms_over_3.6_angstrom_from_the_semiconductors": 28, "structure_from_the_learned_potential": {"lattice_angstrom": [[-2.555, 3.613, 0.0], [-7.665, -7.227, 0.0], [-1.681, -0.943, 34.447]], "species": ["Ir", "V", "Ir", "V", "Ir", "Ir", "V", "V", "Ir", "V", "Ir", "V", "N", "B", "N", "B", "N", "N", "B", "N", "B", "B", "N", "B", "N", "B", "N", "B", "N", "N", "B", "B", "N", "N", "B", "N", "B", "N", "N", "B", "B", "B", "B", "B", "B", "B", "N", "N", "B", "N", "N", "N", "N", "B", "B", "N", "N", "B", "N", "B", "B", "N", "N", "N", "N", "N", "N", "B", "B", "B", "B", "B", "N", "N", "N", "N", "N", "B", "B", "B", "B", "B", "N", "N", "N", "N", "N", "B", "B", "B", "B", "B", "N", "N", "N", "N", "N", "B", "B", "B", "B", "B", "N", "N", "N", "N", "N", "B", "B", "B", "B", "B", "N", "N", "N", "N", "N", "B", "B", "B", "B", "B", "N", "N", "B", "B", "N", "B", "N", "B", "N", "B", "B", "N", "N", "N", "N", "B", "B", "N", "B", "B", "B", "B", "B", "N", "B", "N", "B", "N", "N", "N", "B", "N", "B", "B", "N", "N", "B", "N", "B", "N", "B", "B", "B", "N", "B", "N", "N", "B", "N", "N", "V", "Ir", "V", "Ir", "V", "V", "Ir", "Ir", "Ir", "Ir", "V", "V", "Ir", "Ir", "V", "V", "V", "V", "Ir", "Ir", "Ir", "Ir", "V", "V", "V", "V", "Ir", "Ir", "Ir", "Ir", "V", "V"], "cartesian_positions_angstrom": [[-4.827, 0.768, -13.678], [-6.497, -1.291, -13.708], [-8.605, -2.821, -13.673], [-2.698, 2.433, -13.688], [-0.845, 0.9, -12.354], [-4.776, -2.796, -12.311], [-7.009, -4.314, -12.203], [-2.818, -1.182, -11.625], [-3.281, 1.155, -11.561], [-5.218, -0.539, -11.44], [-7.48, -1.875, -11.374], [-9.149, -3.949, -11.244], [-7.695, -4.588, -9.58], [-3.816, 1.876, -9.555], [-2.564, -0.96, -9.564], [-6.381, -5.369, -9.521], [-2.507, 2.667, -9.507], [-5.131, -0.938, -9.5], [-3.848, -1.72, -9.486], [-5.119, -4.592, -9.466], [-6.41, -1.745, -9.438], [-8.933, -5.337, -9.354], [-3.843, -2.73, -8.323], [-2.572, -0.021, -8.321], [-3.83, 0.879, -8.316], [-5.114, -3.606, -8.306], [-8.948, -2.744, -8.304], [-7.67, -3.632, -8.31], [-1.281, 0.84, -8.306], [-6.394, -2.761, -8.305], [-5.113, 0.009, -8.291], [-7.655, -7.244, -8.274], [-2.559, -0.922, -7.031], [-7.674, -4.536, -7.024], [-3.838, 1.785, -7.013], [-5.121, -0.908, -7.016], [-3.842, -1.81, -7.008], [-5.114, -4.529, -7.019], [-2.556, 2.683, -7.009], [-6.389, -5.431, -7.006], [-6.394, -1.822, -7.001], [-8.943, -5.441, -6.985], [-2.558, -0.013, -5.742], [-5.115, -0.006, -5.737], [-7.668, -3.62, -5.737], [-5.112, -3.62, -5.738], [-6.39, -2.719, -5.742], [-3.84, -2.716, -5.749], [-7.66, -7.239, -5.736], [-3.835, 0.89, -5.749], [-1.276, 0.888, -5.74], [-8.944, -2.717, -5.747], [-2.55, -0.91, -4.468], [-6.386, -1.806, -4.466], [-3.828, 1.802, -4.472], [-7.664, -4.521, -4.466], [-5.111, -4.52, -4.468], [-3.828, -1.807, -4.47], [-5.108, -0.908, -4.464], [-8.939, -5.421, -4.464], [-6.386, -5.421, -4.47], [-2.552, 2.706, -4.466], [-6.387, -2.71, -3.194], [-3.832, -2.71, -3.194], [-3.832, 0.903, -3.194], [-1.278, 0.903, -3.194], [-8.942, -2.71, -3.194], [-5.11, 0.0, -3.194], [-2.555, 0.0, -3.194], [-2.555, 3.613, -3.194], [-7.665, -3.613, -3.194], [-5.11, -3.613, -3.194], [-5.11, -0.903, -1.916], [-2.555, -0.903, -1.916], [-2.555, 2.71, -1.916], [-7.665, -4.517, -1.916], [-5.11, -4.517, -1.916], [-3.832, 1.807, -1.916], [-1.278, 1.807, -1.916], [-6.387, -5.42, -1.916], [-6.387, -1.807, -1.916], [-3.832, -1.807, -1.916], [-3.832, 0.903, -0.639], [-1.278, 0.903, -0.639], [-8.942, -2.71, -0.639], [-6.387, -2.71, -0.639], [-3.832, -2.71, -0.639], [-2.555, 3.613, -0.639], [-7.665, -3.613, -0.639], [-5.11, -3.613, -0.639], [-5.11, 0.0, -0.639], [-2.555, 0.0, -0.639], [-2.555, 2.71, 0.639], [-7.665, -4.517, 0.639], [-5.11, -4.517, 0.639], [-5.11, -0.903, 0.639], [-2.555, -0.903, 0.639], [-6.387, -5.42, 0.639], [-6.387, -1.807, 0.639], [-3.832, -1.807, 0.639], [-3.832, 1.807, 0.639], [-1.278, 1.807, 0.639], [-8.942, -2.71, 1.916], [-6.387, -2.71, 1.916], [-3.832, -2.71, 1.916], [-3.832, 0.903, 1.916], [-1.278, 0.903, 1.916], [-5.11, -3.613, 1.916], [-5.11, 0.0, 1.916], [-2.555, 0.0, 1.916], [-2.555, 3.613, 1.916], [-7.665, -3.613, 1.916], [-5.11, -4.517, 3.194], [-5.11, -0.903, 3.194], [-2.555, -0.903, 3.194], [-2.555, 2.71, 3.194], [-7.665, -4.517, 3.194], [-3.832, -1.807, 3.194], [-3.832, 1.807, 3.194], [-1.278, 1.807, 3.194], [-6.387, -5.42, 3.194], [-6.387, -1.807, 3.194], [-6.385, -2.719, 4.465], [-3.837, 0.903, 4.47], [-5.109, 0.001, 4.456], [-7.665, -3.613, 4.464], [-3.831, -2.712, 4.469], [-7.666, -7.224, 4.468], [-8.942, -2.712, 4.475], [-5.105, -3.614, 4.459], [-1.279, 0.904, 4.476], [-2.556, 0.005, 4.466], [-6.388, -1.814, 5.73], [-5.109, -0.911, 5.732], [-5.106, -4.521, 5.737], [-2.559, 2.717, 5.755], [-7.666, -4.517, 5.751], [-3.833, 1.813, 5.74], [-3.825, -1.805, 5.729], [-2.556, -0.897, 5.746], [-6.385, -5.417, 5.74], [-8.948, -5.413, 5.745], [-5.104, -0.005, 6.965], [-7.664, -3.606, 6.995], [-5.105, -3.623, 6.988], [-6.384, -2.723, 7.017], [-0.012, 0.001, 7.019], [-3.825, -2.723, 7.004], [-2.556, 0.003, 7.011], [-3.838, 0.898, 7.02], [-8.948, -2.712, 7.031], [-1.283, 0.91, 7.03], [-3.818, -1.81, 8.272], [-5.111, -0.961, 8.285], [-6.387, -5.414, 8.301], [-6.39, -1.821, 8.302], [-5.102, -4.545, 8.302], [-2.567, -0.919, 8.305], [-3.848, 1.806, 8.312], [-2.571, 2.689, 8.328], [-8.96, -5.392, 8.325], [-7.668, -4.528, 8.336], [-5.104, 0.118, 9.293], [-7.638, -3.455, 9.4], [-5.089, -3.548, 9.466], [-1.304, 0.882, 9.489], [-7.719, -7.153, 9.51], [-3.788, -2.758, 9.513], [-6.366, -2.761, 9.55], [-2.565, 0.072, 9.533], [-8.944, -2.76, 9.566], [-3.891, 0.841, 9.565], [-2.734, -2.236, 11.295], [-1.326, -0.049, 11.41], [-6.619, -5.846, 11.517], [-5.271, -3.694, 11.607], [-6.036, -1.5, 12.535], [-2.187, 2.025, 12.608], [-3.875, -0.119, 12.721], [-7.733, -3.731, 12.769], [-7.703, -6.422, 13.775], [-3.837, -2.78, 13.735], [-1.683, -1.267, 13.711], [-5.498, -4.894, 13.806], [-6.407, -2.771, 15.078], [-2.576, 0.836, 15.063], [-8.573, -4.335, 15.108], [-4.732, -0.712, 15.059], [-4.29, -3.958, 16.06], [-0.46, -0.368, 16.078], [-6.439, -5.534, 16.123], [-2.601, -1.913, 16.104], [-5.184, -1.88, 17.44], [-9.003, -5.514, 17.44], [-7.299, -3.445, 17.474], [-3.488, 0.16, 17.481], [-5.619, 0.549, 18.419], [-9.421, -3.097, 18.418], [-5.186, -4.651, 18.449], [-1.35, -1.031, 18.443], [-3.947, -0.978, 19.819], [-7.747, -4.637, 19.811], [-5.999, -2.561, 19.905], [-2.211, 1.056, 19.836]]}, "structure_relaxed_in_r2scan": {"lattice_angstrom": [[-2.555, 3.613, 0.0], [-7.665, -7.227, 0.0], [-1.744, -0.967, 34.435]], "species": ["Ir", "V", "Ir", "V", "Ir", "Ir", "V", "V", "Ir", "V", "Ir", "V", "N", "B", "N", "B", "N", "N", "B", "N", "B", "B", "N", "B", "N", "B", "N", "B", "N", "N", "B", "B", "N", "N", "B", "N", "B", "N", "N", "B", "B", "B", "B", "B", "B", "B", "N", "N", "B", "N", "N", "N", "N", "B", "B", "N", "N", "B", "N", "B", "B", "N", "N", "N", "N", "N", "N", "B", "B", "B", "B", "B", "N", "N", "N", "N", "N", "B", "B", "B", "B", "B", "N", "N", "N", "N", "N", "B", "B", "B", "B", "B", "N", "N", "N", "N", "N", "B", "B", "B", "B", "B", "N", "N", "N", "N", "N", "B", "B", "B", "B", "B", "N", "N", "N", "N", "N", "B", "B", "B", "B", "B", "N", "N", "B", "B", "N", "B", "N", "B", "N", "B", "B", "N", "N", "N", "N", "B", "B", "N", "B", "B", "B", "B", "B", "N", "B", "N", "B", "N", "N", "N", "B", "N", "B", "B", "N", "N", "B", "N", "B", "N", "B", "B", "B", "N", "B", "N", "N", "B", "N", "N", "V", "Ir", "V", "Ir", "V", "V", "Ir", "Ir", "Ir", "Ir", "V", "V", "Ir", "Ir", "V", "V", "V", "V", "Ir", "Ir", "Ir", "Ir", "V", "V", "V", "V", "Ir", "Ir", "Ir", "Ir", "V", "V"], "cartesian_positions_angstrom": [[-4.82, 0.752, -13.636], [-6.459, -1.298, -13.701], [-8.589, -2.82, -13.656], [-2.677, 2.447, -13.693], [-0.821, 0.909, -12.367], [-4.745, -2.781, -12.251], [-7.009, -4.32, -12.193], [-2.753, -1.192, -11.609], [-3.207, 1.142, -11.575], [-5.214, -0.556, -11.427], [-7.478, -1.853, -11.359], [-9.112, -3.859, -11.239], [-7.694, -4.575, -9.571], [-3.81, 1.872, -9.597], [-2.567, -0.954, -9.57], [-6.376, -5.347, -9.519], [-2.502, 2.705, -9.51], [-5.132, -0.917, -9.481], [-3.856, -1.716, -9.486], [-5.118, -4.568, -9.467], [-6.41, -1.73, -9.434], [-8.94, -5.333, -9.381], [-3.844, -2.714, -8.314], [-2.574, -0.005, -8.344], [-3.829, 0.899, -8.326], [-5.111, -3.591, -8.314], [-8.945, -2.722, -8.299], [-7.674, -3.617, -8.324], [-1.28, 0.858, -8.309], [-6.392, -2.742, -8.298], [-5.112, 0.031, -8.304], [-7.648, -7.226, -8.296], [-2.56, -0.908, -7.036], [-7.672, -4.523, -7.02], [-3.835, 1.801, -7.035], [-5.116, -0.898, -7.014], [-3.837, -1.799, -7.019], [-5.108, -4.518, -7.016], [-2.556, 2.7, -7.01], [-6.386, -5.416, -7.021], [-6.392, -1.808, -7.011], [-8.947, -5.425, -7.003], [-2.559, -0.006, -5.756], [-5.113, 0.001, -5.746], [-7.671, -3.614, -5.747], [-5.112, -3.617, -5.748], [-6.391, -2.715, -5.74], [-3.839, -2.711, -5.744], [-7.664, -7.238, -5.744], [-3.834, 0.898, -5.749], [-1.276, 0.893, -5.743], [-8.948, -2.71, -5.742], [-2.555, -0.906, -4.468], [-6.387, -1.808, -4.47], [-3.832, 1.804, -4.477], [-7.668, -4.518, -4.468], [-5.109, -4.517, -4.464], [-3.833, -1.806, -4.472], [-5.111, -0.902, -4.464], [-8.943, -5.424, -4.47], [-6.388, -5.418, -4.47], [-2.554, 2.707, -4.463], [-6.387, -2.71, -3.194], [-3.832, -2.71, -3.194], [-3.832, 0.903, -3.194], [-1.278, 0.903, -3.194], [-8.942, -2.71, -3.194], [-5.11, 0.0, -3.194], [-2.555, 0.0, -3.194], [-2.555, 3.613, -3.194], [-7.665, -3.613, -3.194], [-5.11, -3.613, -3.194], [-5.11, -0.903, -1.916], [-2.555, -0.903, -1.916], [-2.555, 2.71, -1.916], [-7.665, -4.517, -1.916], [-5.11, -4.517, -1.916], [-3.832, 1.807, -1.916], [-1.278, 1.807, -1.916], [-6.387, -5.42, -1.916], [-6.387, -1.807, -1.916], [-3.832, -1.807, -1.916], [-3.832, 0.903, -0.639], [-1.278, 0.903, -0.639], [-8.942, -2.71, -0.639], [-6.387, -2.71, -0.639], [-3.832, -2.71, -0.639], [-2.555, 3.613, -0.639], [-7.665, -3.613, -0.639], [-5.11, -3.613, -0.639], [-5.11, 0.0, -0.639], [-2.555, 0.0, -0.639], [-2.555, 2.71, 0.639], [-7.665, -4.517, 0.639], [-5.11, -4.517, 0.639], [-5.11, -0.903, 0.639], [-2.555, -0.903, 0.639], [-6.387, -5.42, 0.639], [-6.387, -1.807, 0.639], [-3.832, -1.807, 0.639], [-3.832, 1.807, 0.639], [-1.278, 1.807, 0.639], [-8.942, -2.71, 1.916], [-6.387, -2.71, 1.916], [-3.832, -2.71, 1.916], [-3.832, 0.903, 1.916], [-1.278, 0.903, 1.916], [-5.11, -3.613, 1.916], [-5.11, 0.0, 1.916], [-2.555, 0.0, 1.916], [-2.555, 3.613, 1.916], [-7.665, -3.613, 1.916], [-5.11, -4.517, 3.194], [-5.11, -0.903, 3.194], [-2.555, -0.903, 3.194], [-2.555, 2.71, 3.194], [-7.665, -4.517, 3.194], [-3.832, -1.807, 3.194], [-3.832, 1.807, 3.194], [-1.278, 1.807, 3.194], [-6.387, -5.42, 3.194], [-6.387, -1.807, 3.194], [-6.382, -2.714, 4.464], [-3.832, 0.908, 4.467], [-5.104, -0.001, 4.462], [-7.664, -3.611, 4.471], [-3.827, -2.714, 4.46], [-7.669, -7.221, 4.472], [-8.944, -2.71, 4.468], [-5.105, -3.618, 4.47], [-1.282, 0.91, 4.47], [-2.556, 0.002, 4.473], [-6.383, -1.812, 5.742], [-5.104, -0.908, 5.733], [-5.105, -4.52, 5.747], [-2.555, 2.718, 5.749], [-7.661, -4.51, 5.753], [-3.83, 1.815, 5.749], [-3.824, -1.809, 5.734], [-2.552, -0.899, 5.745], [-6.386, -5.419, 5.749], [-8.941, -5.413, 5.757], [-5.098, -0.0, 6.981], [-7.66, -3.599, 7.019], [-5.103, -3.619, 7.021], [-6.379, -2.713, 7.016], [-0.009, 0.008, 7.037], [-3.82, -2.718, 7.004], [-2.545, 0.01, 7.025], [-3.829, 0.904, 7.013], [-8.944, -2.703, 7.03], [-1.273, 0.917, 7.026], [-3.795, -1.81, 8.296], [-5.091, -0.959, 8.28], [-6.38, -5.407, 8.333], [-6.378, -1.814, 8.334], [-5.094, -4.538, 8.303], [-2.549, -0.91, 8.297], [-3.839, 1.813, 8.327], [-2.572, 2.701, 8.329], [-8.956, -5.379, 8.345], [-7.657, -4.513, 8.336], [-5.081, 0.116, 9.276], [-7.63, -3.448, 9.422], [-5.08, -3.566, 9.509], [-1.301, 0.907, 9.508], [-7.722, -7.151, 9.532], [-3.761, -2.764, 9.525], [-6.355, -2.745, 9.558], [-2.55, 0.075, 9.53], [-8.944, -2.755, 9.569], [-3.878, 0.836, 9.553], [-2.761, -2.18, 11.311], [-1.371, -0.135, 11.412], [-6.65, -5.924, 11.514], [-5.366, -3.769, 11.608], [-6.104, -1.527, 12.499], [-2.232, 1.973, 12.609], [-3.954, -0.103, 12.704], [-7.792, -3.732, 12.769], [-7.714, -6.415, 13.777], [-3.889, -2.788, 13.696], [-1.701, -1.245, 13.701], [-5.476, -4.902, 13.851], [-6.442, -2.807, 15.098], [-2.624, 0.822, 15.06], [-8.606, -4.366, 15.122], [-4.773, -0.74, 15.043], [-4.282, -3.971, 16.08], [-0.482, -0.385, 16.059], [-6.469, -5.556, 16.131], [-2.642, -1.928, 16.09], [-5.213, -1.903, 17.448], [-9.046, -5.534, 17.441], [-7.343, -3.469, 17.493], [-3.548, 0.135, 17.465], [-5.638, 0.523, 18.433], [-9.454, -3.118, 18.418], [-5.22, -4.677, 18.462], [-1.403, -1.052, 18.441], [-3.996, -1.006, 19.827], [-7.786, -4.67, 19.83], [-6.046, -2.593, 19.888], [-2.281, 1.04, 19.811]]}}, {"contact_face": "(001)", "contact_strains_percent": [0.1, -4.5], "area_angstrom2": 36.9, "formula": "B64Ir16N64V20", "electron_barrier_eV": 3.15, "hole_barrier_eV": 2.63, "interface_energy_J_per_m2": 4.03, "k_mesh": [6, 4, 1], "largest_force_eV_per_angstrom": 0.213, "relaxation_settled": true, "thickest_mixed_layer_angstrom": 0.0, "contact_atoms": 36, "contact_atoms_over_3.6_angstrom_from_the_semiconductors": 22, "structure_from_the_learned_potential": {"lattice_angstrom": [[2.555, 3.613, 0.0], [-7.665, 3.613, 0.0], [2.54, -0.002, 34.315]], "species": ["V", "V", "V", "V", "Ir", "Ir", "Ir", "Ir", "V", "V", "V", "V", "N", "N", "B", "N", "N", "B", "B", "B", "N", "B", "N", "B", "B", "N", "N", "B", "N", "B", "N", "N", "B", "B", "N", "B", "N", "B", "B", "B", "N", "B", "N", "N", "B", "N", "B", "B", "N", "B", "N", "N", "N", "N", "N", "N", "B", "B", "B", "B", "N", "N", "N", "N", "B", "B", "B", "B", "N", "N", "N", "N", "B", "B", "B", "B", "N", "N", "N", "N", "B", "B", "B", "B", "N", "N", "N", "N", "B", "B", "B", "B", "N", "N", "N", "N", "B", "B", "B", "B", "B", "N", "N", "B", "B", "N", "B", "N", "N", "N", "B", "B", "N", "B", "N", "B", "B", "B", "N", "B", "N", "B", "N", "N", "N", "B", "N", "B", "B", "N", "N", "B", "B", "B", "B", "N", "N", "B", "N", "N", "V", "V", "V", "V", "Ir", "Ir", "Ir", "Ir", "V", "V", "V", "V", "Ir", "Ir", "Ir", "Ir", "V", "V", "V", "V", "Ir", "Ir", "Ir", "Ir"], "cartesian_positions_angstrom": [[-4.591, 5.511, -14.302], [-0.199, 1.5, -14.284], [-0.778, 3.745, -14.247], [-4.022, 3.291, -14.205], [1.28, 3.148, -12.897], [-6.12, 3.852, -12.865], [-2.263, 2.104, -12.826], [-2.511, 4.931, -12.756], [-4.778, 5.551, -11.423], [-0.103, 1.418, -11.345], [-0.652, 3.812, -11.329], [-3.935, 3.208, -11.209], [-0.022, 2.687, -9.619], [-5.078, 6.315, -9.593], [1.307, 1.886, -9.567], [-5.072, 2.648, -9.533], [-2.586, 2.719, -9.537], [-1.316, 1.872, -9.505], [-3.804, 5.454, -9.48], [-3.812, 1.866, -9.424], [-6.376, 4.518, -8.336], [0.022, 0.009, -8.337], [-1.28, 0.879, -8.313], [-5.102, 3.61, -8.306], [0.006, 3.601, -8.298], [-3.83, 4.508, -8.27], [-1.266, 4.473, -8.286], [-2.565, 3.613, -8.278], [-5.104, 6.327, -7.04], [1.287, 1.809, -7.026], [0.004, 2.701, -7.035], [-5.107, 2.703, -7.014], [-1.273, 1.797, -7.008], [-3.831, 5.42, -6.992], [-2.549, 2.702, -7.008], [-3.824, 1.802, -6.988], [-6.382, 4.522, -5.756], [0.007, 0.004, -5.754], [0.007, 3.612, -5.744], [-5.108, 3.616, -5.74], [-1.274, 0.9, -5.748], [-2.555, 3.616, -5.734], [-3.834, 4.519, -5.732], [-1.274, 4.51, -5.737], [1.28, 1.81, -4.474], [-5.111, 6.324, -4.479], [-1.276, 1.805, -4.47], [-3.833, 5.427, -4.467], [-0.001, 2.706, -4.476], [-3.828, 1.806, -4.466], [-5.105, 2.705, -4.47], [-2.554, 2.706, -4.47], [-3.832, 4.517, -3.194], [-1.278, 4.517, -3.194], [-6.387, 4.517, -3.194], [-1.278, 0.903, -3.194], [-5.11, 3.613, -3.194], [-2.555, 3.613, -3.194], [-7.665, 3.613, -3.194], [0.0, 3.613, -3.194], [-5.11, 2.71, -1.916], [-2.555, 2.71, -1.916], [-5.11, 6.323, -1.916], [0.0, 2.71, -1.916], [-3.832, 5.42, -1.916], [-3.832, 1.807, -1.916], [-6.387, 5.42, -1.916], [-1.278, 1.807, -1.916], [-3.832, 4.517, -0.639], [-1.278, 4.517, -0.639], [-6.387, 4.517, -0.639], [-1.278, 0.903, -0.639], [-5.11, 3.613, -0.639], [-2.555, 3.613, -0.639], [-7.665, 3.613, -0.639], [0.0, 3.613, -0.639], [-5.11, 2.71, 0.639], [-2.555, 2.71, 0.639], [-5.11, 6.323, 0.639], [0.0, 2.71, 0.639], [-3.832, 5.42, 0.639], [-1.278, 5.42, 0.639], [-6.387, 5.42, 0.639], [-1.278, 1.807, 0.639], [-3.832, 4.517, 1.916], [-1.278, 4.517, 1.916], [-6.387, 4.517, 1.916], [-1.278, 0.903, 1.916], [-5.11, 3.613, 1.916], [-2.555, 3.613, 1.916], [-7.665, 3.613, 1.916], [0.0, 3.613, 1.916], [-5.11, 2.71, 3.194], [-2.555, 2.71, 3.194], [-5.11, 6.323, 3.194], [0.0, 2.71, 3.194], [-3.832, 5.42, 3.194], [-1.278, 5.42, 3.194], [-6.387, 5.42, 3.194], [-1.278, 1.807, 3.194], [-5.117, 3.612, 4.468], [-6.393, 4.515, 4.472], [-3.84, 4.51, 4.47], [-0.002, 0.002, 4.466], [-2.558, 3.614, 4.471], [-1.28, 4.51, 4.475], [0.001, 3.616, 4.473], [-1.278, 0.902, 4.478], [-5.113, 6.332, 5.736], [-5.115, 2.708, 5.741], [-3.839, 5.424, 5.732], [1.281, 1.812, 5.743], [-2.56, 2.712, 5.75], [-3.834, 1.809, 5.74], [0.003, 2.712, 5.75], [-1.279, 1.815, 5.752], [-5.111, 3.62, 6.987], [-0.006, 0.005, 6.998], [-3.834, 4.515, 7.007], [-2.561, 3.609, 7.009], [-6.394, 4.517, 7.018], [0.001, 3.619, 7.018], [-1.283, 4.511, 7.031], [-1.279, 0.913, 7.039], [-5.118, 6.316, 8.273], [-3.847, 5.428, 8.278], [-5.103, 2.678, 8.28], [-3.841, 1.794, 8.297], [1.27, 1.813, 8.308], [-2.573, 2.689, 8.309], [-0.005, 2.722, 8.33], [-1.268, 1.821, 8.338], [-5.093, 3.676, 9.43], [0.026, 0.042, 9.48], [-2.603, 3.679, 9.502], [-6.354, 4.465, 9.534], [-3.863, 4.534, 9.536], [0.02, 3.701, 9.567], [-1.253, 0.899, 9.592], [-1.312, 4.494, 9.616], [-5.225, 5.009, 11.211], [-1.392, 3.208, 11.333], [-1.953, 5.613, 11.326], [1.604, 3.738, 11.424], [-6.36, 3.118, 12.763], [-3.553, 3.902, 12.824], [0.255, 2.042, 12.862], [-2.569, 1.332, 12.894], [-5.313, 5.093, 14.202], [-2.069, 5.545, 14.249], [-1.492, 3.299, 14.278], [1.781, 3.702, 14.302], [-3.58, 3.892, 15.718], [0.257, 2.079, 15.727], [-6.361, 3.135, 15.708], [-2.526, 1.327, 15.737], [-5.325, 5.11, 17.142], [-1.493, 3.303, 17.169], [-2.057, 5.527, 17.148], [1.775, 3.721, 17.168], [-3.576, 3.887, 18.585], [0.252, 2.087, 18.594], [-6.359, 3.136, 18.577], [-2.53, 1.33, 18.608]]}, "structure_relaxed_in_r2scan": {"lattice_angstrom": [[2.555, 3.613, 0.0], [-7.665, 3.613, 0.0], [2.548, -0.004, 34.273]], "species": ["V", "V", "V", "V", "Ir", "Ir", "Ir", "Ir", "V", "V", "V", "V", "N", "N", "B", "N", "N", "B", "B", "B", "N", "B", "N", "B", "B", "N", "N", "B", "N", "B", "N", "N", "B", "B", "N", "B", "N", "B", "B", "B", "N", "B", "N", "N", "B", "N", "B", "B", "N", "B", "N", "N", "N", "N", "N", "N", "B", "B", "B", "B", "N", "N", "N", "N", "B", "B", "B", "B", "N", "N", "N", "N", "B", "B", "B", "B", "N", "N", "N", "N", "B", "B", "B", "B", "N", "N", "N", "N", "B", "B", "B", "B", "N", "N", "N", "N", "B", "B", "B", "B", "B", "N", "N", "B", "B", "N", "B", "N", "N", "N", "B", "B", "N", "B", "N", "B", "B", "B", "N", "B", "N", "B", "N", "N", "N", "B", "N", "B", "B", "N", "N", "B", "B", "B", "B", "N", "N", "B", "N", "N", "V", "V", "V", "V", "Ir", "Ir", "Ir", "Ir", "V", "V", "V", "V", "Ir", "Ir", "Ir", "Ir", "V", "V", "V", "V", "Ir", "Ir", "Ir", "Ir"], "cartesian_positions_angstrom": [[-4.529, 5.531, -14.305], [-0.166, 1.53, -14.273], [-0.721, 3.747, -14.272], [-3.982, 3.338, -14.228], [1.296, 3.172, -12.873], [-6.051, 3.9, -12.833], [-2.216, 2.134, -12.778], [-2.44, 4.966, -12.752], [-4.721, 5.611, -11.473], [-0.072, 1.31, -11.283], [-0.63, 3.858, -11.344], [-3.898, 3.161, -11.181], [-0.051, 2.69, -9.643], [-5.08, 6.335, -9.616], [1.291, 1.917, -9.567], [-5.064, 2.662, -9.521], [-2.593, 2.721, -9.504], [-1.342, 1.879, -9.509], [-3.784, 5.451, -9.499], [-3.815, 1.84, -9.442], [-6.382, 4.538, -8.341], [0.016, 0.026, -8.35], [-1.291, 0.889, -8.315], [-5.101, 3.626, -8.319], [-0.005, 3.603, -8.3], [-3.831, 4.52, -8.282], [-1.267, 4.478, -8.275], [-2.566, 3.623, -8.282], [-5.103, 6.34, -7.041], [1.29, 1.815, -7.035], [0.001, 2.696, -7.032], [-5.109, 2.714, -7.012], [-1.286, 1.801, -7.013], [-3.832, 5.43, -7.01], [-2.559, 2.706, -7.001], [-3.833, 1.806, -6.998], [-6.383, 4.52, -5.754], [0.004, 0.004, -5.754], [-0.002, 3.611, -5.746], [-5.107, 3.617, -5.745], [-1.278, 0.898, -5.744], [-2.557, 3.606, -5.731], [-3.829, 4.518, -5.738], [-1.282, 4.51, -5.735], [1.28, 1.811, -4.473], [-5.104, 6.324, -4.472], [-1.281, 1.807, -4.468], [-3.828, 5.421, -4.468], [-0.002, 2.707, -4.473], [-3.837, 1.805, -4.464], [-5.108, 2.713, -4.467], [-2.561, 2.704, -4.459], [-3.832, 4.517, -3.194], [-1.278, 4.517, -3.194], [-6.387, 4.517, -3.194], [-1.278, 0.903, -3.194], [-5.11, 3.613, -3.194], [-2.555, 3.613, -3.194], [-7.665, 3.613, -3.194], [0.0, 3.613, -3.194], [-5.11, 2.71, -1.916], [-2.555, 2.71, -1.916], [-5.11, 6.323, -1.916], [0.0, 2.71, -1.916], [-3.832, 5.42, -1.916], [-3.832, 1.807, -1.916], [-6.387, 5.42, -1.916], [-1.278, 1.807, -1.916], [-3.832, 4.517, -0.639], [-1.278, 4.517, -0.639], [-6.387, 4.517, -0.639], [-1.278, 0.903, -0.639], [-5.11, 3.613, -0.639], [-2.555, 3.613, -0.639], [-7.665, 3.613, -0.639], [0.0, 3.613, -0.639], [-5.11, 2.71, 0.639], [-2.555, 2.71, 0.639], [-5.11, 6.323, 0.639], [0.0, 2.71, 0.639], [-3.832, 5.42, 0.639], [-1.278, 5.42, 0.639], [-6.387, 5.42, 0.639], [-1.278, 1.807, 0.639], [-3.832, 4.517, 1.916], [-1.278, 4.517, 1.916], [-6.387, 4.517, 1.916], [-1.278, 0.903, 1.916], [-5.11, 3.613, 1.916], [-2.555, 3.613, 1.916], [-7.665, 3.613, 1.916], [0.0, 3.613, 1.916], [-5.11, 2.71, 3.194], [-2.555, 2.71, 3.194], [-5.11, 6.323, 3.194], [0.0, 2.71, 3.194], [-3.832, 5.42, 3.194], [-1.278, 5.42, 3.194], [-6.387, 5.42, 3.194], [-1.278, 1.807, 3.194], [-5.11, 3.615, 4.462], [-6.387, 4.516, 4.464], [-3.833, 4.515, 4.463], [-0.0, 0.003, 4.466], [-2.557, 3.612, 4.468], [-1.28, 4.514, 4.473], [0.001, 3.616, 4.474], [-1.277, 0.906, 4.476], [-5.111, 6.328, 5.737], [-5.111, 2.708, 5.735], [-3.835, 5.421, 5.733], [1.28, 1.808, 5.741], [-2.557, 2.706, 5.747], [-3.834, 1.804, 5.747], [0.007, 2.715, 5.756], [-1.273, 1.814, 5.756], [-5.111, 3.615, 7.0], [0.002, 0.009, 7.012], [-3.834, 4.512, 6.997], [-2.562, 3.606, 7.018], [-6.388, 4.523, 7.012], [0.01, 3.621, 7.038], [-1.277, 4.504, 7.033], [-1.27, 0.917, 7.039], [-5.109, 6.324, 8.283], [-3.844, 5.426, 8.281], [-5.103, 2.672, 8.276], [-3.841, 1.797, 8.301], [1.287, 1.817, 8.322], [-2.569, 2.692, 8.318], [0.009, 2.73, 8.345], [-1.26, 1.833, 8.347], [-5.093, 3.646, 9.444], [0.047, 0.03, 9.499], [-2.623, 3.685, 9.51], [-6.343, 4.466, 9.523], [-3.872, 4.529, 9.507], [0.01, 3.726, 9.568], [-1.248, 0.916, 9.615], [-1.333, 4.497, 9.643], [-5.179, 4.966, 11.183], [-1.353, 3.114, 11.282], [-1.915, 5.662, 11.344], [1.659, 3.802, 11.473], [-6.279, 3.156, 12.752], [-3.5, 3.938, 12.778], [0.331, 2.09, 12.833], [-2.543, 1.362, 12.873], [-5.266, 5.142, 14.228], [-2.005, 5.551, 14.272], [-1.45, 3.333, 14.273], [1.852, 3.722, 14.305], [-3.515, 3.923, 15.69], [0.324, 2.115, 15.699], [-6.312, 3.157, 15.679], [-2.479, 1.347, 15.716], [-5.278, 5.135, 17.132], [-1.445, 3.329, 17.141], [-1.99, 5.54, 17.133], [1.842, 3.733, 17.14], [-3.509, 3.921, 18.574], [0.317, 2.116, 18.584], [-6.312, 3.154, 18.557], [-2.48, 1.35, 18.595]]}}, {"contact_face": "(100)", "contact_strains_percent": [1.4, -3.7], "area_angstrom2": 55.4, "formula": "B84Ir24N84V30", "electron_barrier_eV": 2.73, "hole_barrier_eV": 3.05, "interface_energy_J_per_m2": 4.12, "k_mesh": [4, 4, 1], "largest_force_eV_per_angstrom": 0.244, "relaxation_settled": true, "thickest_mixed_layer_angstrom": 0.0, "contact_atoms": 54, "contact_atoms_over_3.6_angstrom_from_the_semiconductors": 32, "structure_from_the_learned_potential": {"lattice_angstrom": [[0.0, 7.227, 0.0], [-7.665, -3.613, 0.0], [-0.004, 1.179, 32.039]], "species": ["V", "V", "V", "Ir", "Ir", "Ir", "Ir", "Ir", "Ir", "V", "V", "V", "V", "V", "V", "N", "N", "N", "N", "N", "B", "B", "B", "B", "N", "B", "B", "N", "B", "N", "B", "B", "N", "B", "N", "N", "N", "B", "B", "N", "N", "B", "N", "B", "N", "B", "N", "B", "B", "B", "N", "B", "N", "B", "N", "B", "B", "N", "B", "N", "N", "N", "B", "N", "N", "N", "N", "N", "N", "B", "B", "B", "B", "B", "B", "N", "N", "N", "N", "N", "N", "B", "B", "B", "B", "B", "B", "N", "N", "N", "N", "N", "N", "B", "B", "B", "B", "B", "B", "N", "N", "N", "N", "N", "N", "B", "B", "B", "B", "B", "B", "N", "N", "N", "N", "N", "N", "B", "B", "B", "B", "B", "B", "N", "N", "N", "N", "N", "N", "B", "B", "B", "B", "B", "B", "N", "B", "B", "N", "N", "N", "N", "B", "B", "B", "N", "B", "N", "B", "B", "B", "B", "B", "N", "N", "B", "N", "N", "N", "B", "N", "B", "N", "B", "N", "B", "N", "B", "N", "N", "B", "B", "B", "N", "B", "B", "B", "B", "N", "N", "N", "N", "N", "V", "V", "V", "V", "V", "V", "Ir", "Ir", "Ir", "Ir", "Ir", "Ir", "V", "V", "V", "V", "V", "V", "Ir", "Ir", "Ir", "Ir", "Ir", "Ir", "V", "V", "V", "V", "V", "V", "Ir", "Ir", "Ir", "Ir", "Ir", "Ir", "V", "V", "V"], "cartesian_positions_angstrom": [[-4.988, 2.822, -12.804], [-2.425, 4.02, -12.757], [-7.581, 1.595, -12.699], [-1.936, -0.894, -11.748], [-6.989, -3.284, -11.651], [-4.486, -2.052, -11.679], [-5.59, 0.544, -11.635], [-2.978, 1.725, -11.6], [-0.44, 2.869, -11.373], [-5.006, 2.866, -10.48], [-2.468, 4.13, -10.282], [-7.583, 1.677, -10.137], [-1.179, 0.712, -10.045], [-3.752, -0.153, -10.04], [-6.168, -1.39, -9.952], [-1.259, 4.452, -8.345], [-6.437, 0.853, -8.326], [-3.793, 4.456, -8.312], [-6.372, -2.708, -8.296], [-3.869, 0.842, -8.274], [-5.137, 0.007, -8.263], [-7.658, -3.577, -8.261], [-5.098, 3.725, -8.198], [-2.553, 0.089, -8.213], [-1.275, 0.888, -8.164], [-2.544, 3.71, -8.117], [-7.664, 0.099, -8.123], [-5.124, 2.686, -7.066], [-3.848, 1.796, -7.057], [-2.547, -0.928, -7.042], [-3.824, -1.795, -7.031], [-6.399, 1.799, -7.039], [-7.663, 2.688, -7.043], [-1.277, 5.44, -7.032], [-7.664, -0.928, -7.027], [-2.559, 2.685, -7.027], [-5.115, -0.936, -7.014], [-6.377, -1.815, -7.004], [-1.277, 1.816, -6.977], [-3.833, 4.508, -5.757], [-3.835, 0.897, -5.753], [-5.112, 3.609, -5.735], [-1.274, 4.512, -5.76], [-5.106, -0.012, -5.736], [-6.384, 0.9, -5.751], [-0.003, -0.01, -5.729], [-6.391, -2.722, -5.743], [-2.555, -0.006, -5.734], [-2.558, 3.61, -5.725], [-7.658, 0.004, -5.72], [-1.279, 0.898, -5.72], [-3.831, 1.802, -4.464], [-5.108, 2.702, -4.478], [-3.835, -1.811, -4.461], [-7.665, 2.698, -4.472], [-6.383, 1.802, -4.462], [-6.388, -1.812, -4.456], [-2.558, -0.91, -4.477], [-1.279, 5.416, -4.463], [-7.665, -0.906, -4.472], [-2.553, 2.704, -4.472], [-5.113, -0.913, -4.47], [-1.275, 1.802, -4.449], [-1.278, 4.517, -3.194], [-1.278, 0.903, -3.194], [-6.387, 0.903, -3.194], [-6.387, -2.71, -3.194], [-3.832, 0.903, -3.194], [-3.832, 4.517, -3.194], [0.0, 0.0, -3.194], [0.0, 3.613, -3.194], [-5.11, 3.613, -3.194], [-5.11, 0.0, -3.194], [-2.555, 3.613, -3.194], [-2.555, 0.0, -3.194], [0.0, 6.323, -1.916], [0.0, 2.71, -1.916], [-5.11, 2.71, -1.916], [-5.11, -0.903, -1.916], [-2.555, 2.71, -1.916], [-2.555, -0.903, -1.916], [-6.387, -1.807, -1.916], [-6.387, 1.807, -1.916], [-3.832, -1.807, -1.916], [-3.832, 1.807, -1.916], [-1.278, 5.42, -1.916], [-1.278, 1.807, -1.916], [-6.387, -2.71, -0.639], [-6.387, 0.903, -0.639], [-3.832, 4.517, -0.639], [-3.832, 0.903, -0.639], [-1.278, 4.517, -0.639], [-1.278, 0.903, -0.639], [-5.11, 0.0, -0.639], [-5.11, 3.613, -0.639], [-2.555, 0.0, -0.639], [-2.555, 3.613, -0.639], [0.0, 0.0, -0.639], [0.0, 3.613, -0.639], [-5.11, -0.903, 0.639], [-5.11, 2.71, 0.639], [-2.555, -0.903, 0.639], [-2.555, 2.71, 0.639], [-7.665, 2.71, 0.639], [-7.665, -0.903, 0.639], [-3.832, 1.807, 0.639], [-3.832, 5.42, 0.639], [-1.278, 1.807, 0.639], [-1.278, 5.42, 0.639], [-6.387, -1.807, 0.639], [-6.387, 1.807, 0.639], [-3.832, 0.903, 1.916], [-3.832, 4.517, 1.916], [-1.278, 0.903, 1.916], [-1.278, 4.517, 1.916], [-6.387, -2.71, 1.916], [-6.387, 0.903, 1.916], [-2.555, 3.613, 1.916], [-2.555, 0.0, 1.916], [0.0, 3.613, 1.916], [0.0, 7.227, 1.916], [-5.11, 0.0, 1.916], [-5.11, 3.613, 1.916], [-2.555, 2.71, 3.194], [-2.555, -0.903, 3.194], [0.0, 2.71, 3.194], [0.0, 6.323, 3.194], [-5.11, -0.903, 3.194], [-5.11, 2.71, 3.194], [-1.278, 5.42, 3.194], [-1.278, 1.807, 3.194], [-6.387, 1.807, 3.194], [-6.387, -1.807, 3.194], [-3.832, 1.807, 3.194], [-3.832, 5.42, 3.194], [-3.837, 4.51, 4.467], [0.004, -0.006, 4.446], [-5.111, 3.608, 4.456], [-6.389, 0.888, 4.474], [-1.275, 4.508, 4.474], [-1.273, 0.898, 4.471], [-6.388, -2.713, 4.473], [-0.001, 3.604, 4.464], [-5.1, -0.005, 4.464], [-2.558, 3.611, 4.464], [-3.826, 0.898, 4.477], [-2.551, -0.009, 4.475], [-7.655, 2.709, 5.722], [-6.384, -1.801, 5.718], [-1.28, 1.804, 5.723], [-1.27, 5.412, 5.737], [-6.377, 1.798, 5.732], [-3.828, -1.823, 5.739], [-5.109, -0.909, 5.752], [-5.107, 2.704, 5.742], [-3.832, 1.802, 5.737], [0.002, 2.703, 5.758], [-2.553, 2.701, 5.756], [-2.554, -0.915, 5.766], [-7.653, -3.6, 6.989], [-3.832, 4.484, 7.013], [-5.096, 3.603, 7.008], [-1.276, 0.881, 7.022], [-5.114, -0.003, 7.042], [-6.376, -2.721, 7.03], [-7.662, 0.016, 7.034], [-6.383, 0.884, 7.046], [-2.543, 3.62, 7.036], [-1.266, 4.492, 7.046], [-3.842, 0.887, 7.069], [-2.568, -0.008, 7.072], [-6.379, -1.702, 8.133], [-1.263, 1.905, 8.123], [-7.662, 2.692, 8.172], [-1.277, 5.508, 8.219], [-3.818, 1.922, 8.21], [-6.382, 1.84, 8.266], [-3.855, -1.806, 8.262], [-2.592, -0.966, 8.287], [-5.101, 2.712, 8.298], [-5.147, -0.95, 8.326], [-2.513, 2.658, 8.314], [-7.639, -0.966, 8.35], [-4.874, 3.997, 9.959], [-2.473, 5.23, 10.037], [-7.566, 2.501, 10.05], [-6.3, -0.143, 10.136], [-1.193, 2.279, 10.289], [-3.742, 1.015, 10.485], [-6.819, -2.576, 11.369], [-1.7, -0.108, 11.6], [-4.309, -1.293, 11.638], [-5.711, 2.105, 11.66], [-3.206, 3.335, 11.69], [-0.658, 4.498, 11.744], [-6.302, -0.24, 12.698], [-1.14, 2.185, 12.758], [-3.707, 0.989, 12.814], [-2.491, 5.27, 13.412], [-5.108, 4.054, 13.382], [-7.547, 2.888, 13.382], [-0.457, 4.149, 14.548], [-3.014, 2.939, 14.536], [-5.57, 1.722, 14.536], [-7.053, -2.032, 14.576], [-1.921, 0.354, 14.571], [-4.503, -0.859, 14.569], [-7.578, 2.861, 15.74], [-2.483, 5.266, 15.755], [-5.037, 4.048, 15.746], [-1.198, 2.26, 16.299], [-3.757, 1.045, 16.284], [-6.312, -0.163, 16.306], [-6.846, -2.493, 17.51], [-1.737, -0.064, 17.488], [-4.297, -1.277, 17.508], [-5.78, 2.154, 17.479], [-0.666, 4.592, 17.471], [-3.203, 3.364, 17.47], [-6.39, -0.158, 18.668], [-1.163, 2.286, 18.657], [-3.773, 1.054, 18.627]]}, "structure_relaxed_in_r2scan": {"lattice_angstrom": [[0.0, 7.227, 0.0], [-7.665, -3.613, 0.0], [-0.003, 1.182, 32.046]], "species": ["V", "V", "V", "Ir", "Ir", "Ir", "Ir", "Ir", "Ir", "V", "V", "V", "V", "V", "V", "N", "N", "N", "N", "N", "B", "B", "B", "B", "N", "B", "B", "N", "B", "N", "B", "B", "N", "B", "N", "N", "N", "B", "B", "N", "N", "B", "N", "B", "N", "B", "N", "B", "B", "B", "N", "B", "N", "B", "N", "B", "B", "N", "B", "N", "N", "N", "B", "N", "N", "N", "N", "N", "N", "B", "B", "B", "B", "B", "B", "N", "N", "N", "N", "N", "N", "B", "B", "B", "B", "B", "B", "N", "N", "N", "N", "N", "N", "B", "B", "B", "B", "B", "B", "N", "N", "N", "N", "N", "N", "B", "B", "B", "B", "B", "B", "N", "N", "N", "N", "N", "N", "B", "B", "B", "B", "B", "B", "N", "N", "N", "N", "N", "N", "B", "B", "B", "B", "B", "B", "N", "B", "B", "N", "N", "N", "N", "B", "B", "B", "N", "B", "N", "B", "B", "B", "B", "B", "N", "N", "B", "N", "N", "N", "B", "N", "B", "N", "B", "N", "B", "N", "B", "N", "N", "B", "B", "B", "N", "B", "B", "B", "B", "N", "N", "N", "N", "N", "V", "V", "V", "V", "V", "V", "Ir", "Ir", "Ir", "Ir", "Ir", "Ir", "V", "V", "V", "V", "V", "V", "Ir", "Ir", "Ir", "Ir", "Ir", "Ir", "V", "V", "V", "V", "V", "V", "Ir", "Ir", "Ir", "Ir", "Ir", "Ir", "V", "V", "V"], "cartesian_positions_angstrom": [[-4.981, 2.858, -12.822], [-2.429, 4.062, -12.795], [-7.54, 1.642, -12.699], [-1.916, -0.87, -11.714], [-6.998, -3.268, -11.668], [-4.485, -2.02, -11.651], [-5.548, 0.55, -11.637], [-2.975, 1.764, -11.598], [-0.392, 2.9, -11.473], [-5.07, 2.885, -10.438], [-2.371, 4.097, -10.408], [-7.555, 1.786, -10.14], [-1.166, 0.767, -10.065], [-3.706, -0.127, -10.037], [-6.159, -1.393, -10.003], [-1.268, 4.463, -8.326], [-6.45, 0.858, -8.325], [-3.788, 4.44, -8.336], [-6.364, -2.684, -8.295], [-3.866, 0.862, -8.281], [-5.138, 0.03, -8.278], [-7.65, -3.558, -8.276], [-5.105, 3.717, -8.222], [-2.528, 0.119, -8.228], [-1.257, 0.929, -8.173], [-2.546, 3.733, -8.093], [-7.68, 0.128, -8.091], [-5.123, 2.699, -7.056], [-3.849, 1.8, -7.068], [-2.546, -0.915, -7.051], [-3.825, -1.788, -7.061], [-6.399, 1.812, -7.051], [-7.661, 2.702, -7.039], [-1.276, 5.448, -7.05], [-7.663, -0.908, -7.012], [-2.555, 2.694, -7.022], [-5.111, -0.919, -7.024], [-6.374, -1.805, -7.024], [-1.268, 1.826, -6.998], [-3.834, 4.514, -5.76], [-3.835, 0.902, -5.752], [-5.116, 3.613, -5.747], [-1.278, 4.522, -5.749], [-5.106, -0.002, -5.752], [-6.387, 0.903, -5.75], [-0.003, -0.0, -5.746], [-6.391, -2.715, -5.741], [-2.555, 0.003, -5.748], [-2.561, 3.62, -5.729], [-7.661, 0.012, -5.723], [-1.277, 0.906, -5.725], [-3.833, 1.805, -4.476], [-5.111, 2.707, -4.474], [-3.836, -1.809, -4.476], [-7.666, 2.707, -4.47], [-6.387, 1.805, -4.474], [-6.383, -1.808, -4.469], [-2.559, -0.906, -4.473], [-1.28, 5.423, -4.471], [-7.663, -0.903, -4.466], [-2.554, 2.71, -4.468], [-5.108, -0.903, -4.471], [-1.277, 1.804, -4.463], [-1.278, 4.517, -3.194], [-1.278, 0.903, -3.194], [-6.387, 0.903, -3.194], [-6.387, -2.71, -3.194], [-3.832, 0.903, -3.194], [-3.832, 4.517, -3.194], [0.0, 0.0, -3.194], [0.0, 3.613, -3.194], [-5.11, 3.613, -3.194], [-5.11, 0.0, -3.194], [-2.555, 3.613, -3.194], [-2.555, 0.0, -3.194], [0.0, 6.323, -1.916], [0.0, 2.71, -1.916], [-5.11, 2.71, -1.916], [-5.11, -0.903, -1.916], [-2.555, 2.71, -1.916], [-2.555, -0.903, -1.916], [-6.387, -1.807, -1.916], [-6.387, 1.807, -1.916], [-3.832, -1.807, -1.916], [-3.832, 1.807, -1.916], [-1.278, 5.42, -1.916], [-1.278, 1.807, -1.916], [-6.387, -2.71, -0.639], [-6.387, 0.903, -0.639], [-3.832, 4.517, -0.639], [-3.832, 0.903, -0.639], [-1.278, 4.517, -0.639], [-1.278, 0.903, -0.639], [-5.11, 0.0, -0.639], [-5.11, 3.613, -0.639], [-2.555, 0.0, -0.639], [-2.555, 3.613, -0.639], [0.0, 0.0, -0.639], [0.0, 3.613, -0.639], [-5.11, -0.903, 0.639], [-5.11, 2.71, 0.639], [-2.555, -0.903, 0.639], [-2.555, 2.71, 0.639], [-7.665, 2.71, 0.639], [-7.665, -0.903, 0.639], [-3.832, 1.807, 0.639], [-3.832, 5.42, 0.639], [-1.278, 1.807, 0.639], [-1.278, 5.42, 0.639], [-6.387, -1.807, 0.639], [-6.387, 1.807, 0.639], [-3.832, 0.903, 1.916], [-3.832, 4.517, 1.916], [-1.278, 0.903, 1.916], [-1.278, 4.517, 1.916], [-6.387, -2.71, 1.916], [-6.387, 0.903, 1.916], [-2.555, 3.613, 1.916], [-2.555, 0.0, 1.916], [0.0, 3.613, 1.916], [0.0, 7.227, 1.916], [-5.11, 0.0, 1.916], [-5.11, 3.613, 1.916], [-2.555, 2.71, 3.194], [-2.555, -0.903, 3.194], [0.0, 2.71, 3.194], [0.0, 6.323, 3.194], [-5.11, -0.903, 3.194], [-5.11, 2.71, 3.194], [-1.278, 5.42, 3.194], [-1.278, 1.807, 3.194], [-6.387, 1.807, 3.194], [-6.387, -1.807, 3.194], [-3.832, 1.807, 3.194], [-3.832, 5.42, 3.194], [-3.831, 4.518, 4.472], [0.001, -0.003, 4.465], [-5.109, 3.615, 4.467], [-6.387, 0.903, 4.471], [-1.278, 4.517, 4.474], [-1.276, 0.904, 4.47], [-6.388, -2.705, 4.469], [-0.0, 3.619, 4.468], [-5.111, -0.001, 4.473], [-2.556, 3.616, 4.472], [-3.836, 0.901, 4.474], [-2.557, 0.001, 4.476], [-7.659, 2.712, 5.727], [-6.388, -1.79, 5.726], [-1.285, 1.815, 5.732], [-1.276, 5.426, 5.748], [-6.381, 1.811, 5.744], [-3.831, -1.805, 5.752], [-5.113, -0.9, 5.751], [-5.104, 2.711, 5.74], [-3.833, 1.807, 5.748], [-0.005, 2.72, 5.747], [-2.555, 2.715, 5.758], [-2.558, -0.903, 5.753], [-7.654, -3.594, 7.002], [-3.834, 4.503, 7.021], [-5.095, 3.614, 7.027], [-1.275, 0.886, 7.024], [-5.123, 0.006, 7.053], [-6.384, -2.714, 7.013], [-7.663, 0.028, 7.052], [-6.385, 0.898, 7.036], [-2.548, 3.632, 7.065], [-1.268, 4.506, 7.05], [-3.846, 0.891, 7.054], [-2.571, -0.006, 7.07], [-6.404, -1.678, 8.09], [-1.269, 1.923, 8.102], [-7.644, 2.732, 8.175], [-1.25, 5.537, 8.228], [-3.83, 1.907, 8.223], [-6.372, 1.86, 8.276], [-3.862, -1.78, 8.278], [-2.589, -0.949, 8.282], [-5.088, 2.733, 8.296], [-5.173, -0.95, 8.325], [-2.513, 2.633, 8.337], [-7.656, -0.957, 8.327], [-4.883, 4.01, 10.005], [-2.43, 5.274, 10.034], [-7.556, 2.56, 10.066], [-6.276, -0.032, 10.138], [-1.101, 2.253, 10.414], [-3.796, 1.061, 10.43], [-6.782, -2.539, 11.476], [-1.699, -0.063, 11.602], [-4.273, -1.277, 11.636], [-5.723, 2.132, 11.666], [-3.209, 3.38, 11.651], [-0.64, 4.531, 11.714], [-6.265, -0.184, 12.699], [-1.152, 2.238, 12.798], [-3.707, 1.032, 12.819], [-2.464, 5.274, 13.441], [-5.028, 4.073, 13.424], [-7.562, 2.865, 13.427], [-0.429, 4.161, 14.546], [-2.98, 2.954, 14.542], [-5.542, 1.742, 14.531], [-7.03, -2.044, 14.522], [-1.911, 0.359, 14.551], [-4.481, -0.843, 14.541], [-7.56, 2.861, 15.759], [-2.444, 5.272, 15.764], [-5.006, 4.065, 15.749], [-1.163, 2.261, 16.295], [-3.731, 1.057, 16.283], [-6.282, -0.154, 16.286], [-6.819, -2.473, 17.51], [-1.707, -0.054, 17.504], [-4.261, -1.266, 17.503], [-5.759, 2.168, 17.499], [-0.641, 4.58, 17.528], [-3.19, 3.367, 17.494], [-6.308, -0.144, 18.619], [-1.177, 2.263, 18.623], [-3.742, 1.056, 18.604]]}}], "notes_on_the_results": {"notes": ["the search could add or remove atoms at the chemical potentials given, as if from a reservoir, and the interface energy includes what that gained; had the two crystals been their only source, with pure elements left over, the same cells would give 4.49 J/m², or less if those elements reacted in turn"]}, "run_times": ["structure search with the learned potential PET-MAD, 5 runs (162 to 222 atoms): 733 to 1,394 s each on 16 vCPUs (AMD EPYC, Intel Xeon).", "r²SCAN relaxation in our DFT code, 4 runs (164 to 222 atoms): 308 to 952 s each on 16 vCPUs (AMD EPYC).", "r²SCAN single point in our DFT code (214 atoms): 1,035 s on 16 vCPUs (AMD EPYC).", "r²SCAN single point in our DFT code, 3 runs (164 to 222 atoms): 115 to 191 s each on 16 vCPUs (AMD EPYC)."]}